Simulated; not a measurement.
{"material": "La₂Sn₅ on Si(001)", "family": "metallic compounds on silicon and germanium", "design": {"semiconductor": "Si", "face": "(001)", "contact": "La2Sn5"}, "name": "La₂Sn₅ on Si(001)", "semiconductor": "Si", "semiconductor_face": "(001)", "contact": "La2Sn5", "contact_structure": "relaxed from COD 1563209", "contact_space_group": "Cmmm", "spin": "none, so any magnetic order is left out", "terminating_element": null, "segregated_element": null, "method": "Periodic cells of alternating semiconductor and contact, each with two interfaces and its own orientation of the contact, which takes the strain. The learned potential PET-MAD chose each cell's endings and arrangement. Our DFT code then relaxed all but the semiconductor's middle in r²SCAN (PAW, 480 eV). A barrier joins r²SCAN's Fermi level to the bulk's HSE06 band edges through the electrostatic potential in that middle, with spin–orbit coupling in the valence edge. It and the interface energy are means of the cell's two interfaces. The interface energy is against the bulk semiconductor and the strained contact, whose strain energy is the learned potential's, at the chemical potentials given, which are in the middle of any range that is left free, and against the pure element for any added atoms. That with no reservoir has each cell at the potentials that favour it least, of those that the two crystals allow. A relaxation has settled once its forces are under 0.12 eV/Å and the next step promises under 0.03 eV, or once they are under 0.35 eV/Å and two steps have gained under 0.03 eV.", "check_against_measurements": {"summary": "This method failed its comparison with measurements on such contacts. Against published barriers of 12 compound contacts on Si and Ge, half of them sputtered nitrides and most with one reading, it was 0.30 eV off (root mean square). The difference between two contacts was 0.36 eV off, which is worse than the 0.26 eV of predicting none, and had the right sign in only 7 of 18 pairs that differ by 0.2 eV or more. Three of the nitrides, including the worst miss, had an amorphous layer at the interface, which the calculation lacks, but it fails without them too. SiGe and interface energies are unchecked. So these values are this method's, and aren't known to be a real contact's.", "properties": {}}, "notes": ["with one cell, the barrier is that of the arrangement found, and another search could give a different one", "every interface is clean and at 0 K; the search lets the outer 3 to 4 Å of each crystal mix, which for a reactive metal can take up most or all of the contact, as that may be only 11 Å thick", "the search is short and can miss the lowest arrangement, and the barriers have no image lowering or band bending", "the k-mesh is shifted to leave out the zone's centre, so states at a band's very edge aren't sampled; a negative barrier means that the Fermi level lies in the band, and its size is rough", "VASP supplied the band edges' small steps from the k-mesh to the true extrema, and the spin–orbit shift"], "electron_barrier_eV": 0.27, "hole_barrier_eV": 0.85, "hse06_band_gap_eV": 1.12, "interface_energy_J_per_m2": 0.62, "interface_energy_with_no_reservoir_J_per_m2": 1.49, "values_are": "means over the cells", "cells_without_a_result": 0, "barrier_standard_error_eV": 0.14, "barrier_standard_error_is": "from the 0.14 eV by which such a contact's cells usually scatter", "chemical_potentials_against_the_elements_eV": {"Si": 0.0, "La": -1.29, "Sn": -0.51}, "cells": [{"contact_face": "(010)", "contact_strains_percent": [4.8, 3.2], "area_angstrom2": 118.4, "formula": "La34Si128Sn60", "electron_barrier_eV": 0.27, "hole_barrier_eV": 0.85, "interface_energy_J_per_m2": 0.62, "k_mesh": [4, 4, 1], "largest_force_eV_per_angstrom": 0.033, "relaxation_settled": true, "thickest_mixed_layer_angstrom": 0.0, "contact_atoms": 94, "contact_atoms_over_3.6_angstrom_from_the_semiconductors": 76, "structure_from_the_learned_potential": {"lattice_angstrom": [[7.693, 7.693, 0.0], [-7.693, 7.693, 0.0], [-4.571, 3.401, 45.752]], "species": ["La", "La", "La", "La", "La", "Sn", "Sn", "Sn", "Sn", "Sn", "Sn", "Sn", "Sn", "Sn", "Sn", "La", "La", "La", "La", "La", "Si", "Si", "Si", "Si", "Si", "Si", "Si", "Si", "La", "La", "Si", "Si", "Si", "Si", "Si", "Si", "Si", "Si", "Si", "Si", "Si", "Si", "Si", "Si", "Si", "Si", "Si", "Si", "Si", "Si", "Si", "Si", "Si", "Si", "Si", "Si", "Si", "Si", "Si", "Si", "Si", "Si", "Si", "Si", "Si", "Si", "Si", "Si", "Si", "Si", "Si", "Si", "Si", "Si", "Si", "Si", "Si", "Si", "Si", "Si", "Si", "Si", "Si", "Si", "Si", "Si", "Si", "Si", "Si", "Si", "Si", "Si", "Si", "Si", "Si", "Si", "Si", "Si", "Si", "Si", "Si", "Si", "Si", "Si", "Si", "Si", "Si", "Si", "Si", "Si", "Si", "Si", "Si", "Si", "Si", "Si", "Si", "Si", "Si", "Si", "Si", "Si", "Si", "Si", "Si", "Si", "Si", "Si", "Si", "Si", "Si", "Si", "Si", "Si", "Si", "Si", "Si", "Si", "Si", "Si", "Si", "Si", "Si", "Si", "La", "La", "Si", "Si", "Si", "Si", "Si", "Si", "La", "La", "La", "La", "La", "Sn", "Sn", "Sn", "Sn", "Sn", "Sn", "Sn", "Sn", "Sn", "Sn", "La", "La", "La", "La", "La", "Sn", "Sn", "Sn", "Sn", "Sn", "Sn", "Sn", "Sn", "Sn", "Sn", "Sn", "Sn", "Sn", "Sn", "Sn", "La", "La", "La", "La", "La", "Sn", "Sn", "Sn", "Sn", "Sn", "Sn", "Sn", "Sn", "Sn", "Sn", "La", "La", "La", "La", "La", "Sn", "Sn", "Sn", "Sn", "Sn", "Sn", "Sn", "Sn", "Sn", "Sn", "Sn", "Sn", "Sn", "Sn", "Sn"], "cartesian_positions_angstrom": [[0.365, 6.917, -15.999], [1.936, 11.535, -15.936], [-1.188, 2.308, -15.961], [5.059, 5.377, -15.96], [-4.18, 8.451, -16.0], [1.94, 3.833, -15.374], [3.502, 8.41, -15.231], [-2.694, 5.448, -15.2], [-1.121, 9.921, -15.205], [0.374, 14.657, -15.243], [4.27, 10.876, -13.378], [2.731, 6.042, -13.357], [-0.395, 12.198, -13.387], [-1.904, 7.684, -13.249], [1.154, 1.636, -13.359], [-0.342, 4.542, -12.711], [1.308, 8.976, -12.622], [-3.473, 10.825, -12.722], [-5.138, 6.388, -12.634], [5.776, 7.698, -12.496], [-3.938, 9.048, -10.257], [3.938, 6.114, -10.276], [-0.091, 1.598, -10.272], [3.821, 8.536, -10.231], [0.044, 14.556, -10.233], [0.099, 6.347, -10.255], [-0.223, 8.726, -10.136], [-3.621, 6.67, -10.129], [-3.692, 3.748, -10.187], [-0.149, 11.647, -10.194], [-5.693, 5.978, -9.017], [1.854, 9.409, -9.023], [5.742, 9.42, -8.814], [-5.835, 9.557, -8.904], [1.995, 5.839, -8.9], [-2.079, 9.478, -8.824], [-1.761, 5.912, -8.824], [5.806, 5.97, -8.826], [1.926, 11.542, -7.681], [-1.935, 3.83, -7.561], [1.924, 3.85, -7.608], [-1.906, 11.562, -7.566], [-5.778, 7.727, -7.434], [1.935, 7.669, -7.434], [5.771, 7.692, -7.286], [-1.921, 7.696, -7.316], [0.034, -0.005, -6.059], [0.012, 3.843, -6.181], [3.823, 11.548, -6.193], [-3.874, 7.689, -6.07], [-3.856, 11.544, -6.184], [3.816, 7.699, -6.058], [0.032, 7.697, -6.07], [0.027, 11.532, -6.196], [0.0, 1.923, -4.76], [0.0, 5.77, -4.76], [-3.846, 5.77, -4.76], [-3.846, 9.616, -4.76], [3.846, 5.77, -4.76], [3.846, 9.616, -4.76], [0.0, 9.616, -4.76], [0.0, 13.462, -4.76], [-5.77, 5.77, -3.4], [1.923, 1.923, -3.4], [-1.923, 1.923, -3.4], [-1.923, 5.77, -3.4], [-1.923, 9.616, -3.4], [5.77, 5.77, -3.4], [1.923, 5.77, -3.4], [1.923, 9.616, -3.4], [-5.77, 7.693, -2.04], [1.923, 3.846, -2.04], [-1.923, 3.846, -2.04], [-1.923, 7.693, -2.04], [-1.923, 11.539, -2.04], [5.77, 7.693, -2.04], [1.923, 7.693, -2.04], [1.923, 11.539, -2.04], [3.846, 11.539, -0.68], [-3.846, 7.693, -0.68], [0.0, 0.0, -0.68], [0.0, 3.846, -0.68], [0.0, 7.693, -0.68], [0.0, 11.539, -0.68], [3.846, 3.846, -0.68], [3.846, 7.693, -0.68], [-3.846, 5.77, 0.68], [-3.846, 9.616, 0.68], [0.0, 1.923, 0.68], [0.0, 5.77, 0.68], [0.0, 9.616, 0.68], [0.0, 13.462, 0.68], [3.846, 5.77, 0.68], [3.846, 9.616, 0.68], [-1.923, 1.923, 2.04], [-1.923, 5.77, 2.04], [1.923, 13.462, 2.04], [-5.77, 9.616, 2.04], [1.923, 5.77, 2.04], [1.923, 9.616, 2.04], [-1.923, 9.616, 2.04], [5.77, 5.77, 2.04], [-1.923, 3.846, 3.4], [-1.923, 7.693, 3.4], [-5.77, 7.693, 3.4], [1.923, 3.846, 3.4], [1.923, 7.693, 3.4], [1.923, 11.539, 3.4], [-1.923, 11.539, 3.4], [5.77, 7.693, 3.4], [0.0, 0.0, 4.76], [0.0, 3.846, 4.76], [-3.846, 3.846, 4.76], [-3.846, 7.693, 4.76], [3.846, 3.846, 4.76], [3.846, 7.693, 4.76], [0.0, 7.693, 4.76], [0.0, 11.539, 4.76], [0.027, 1.917, 6.056], [0.015, 5.765, 6.182], [-3.869, 5.776, 6.194], [-3.878, 9.613, 6.067], [3.834, 5.774, 6.186], [3.81, 9.62, 6.059], [0.028, 9.62, 6.068], [0.018, 13.453, 6.199], [5.766, 9.606, 7.285], [-1.925, 9.618, 7.31], [1.909, 1.951, 7.426], [1.929, 9.586, 7.436], [-1.936, 5.747, 7.556], [5.779, 5.786, 7.572], [1.924, 5.765, 7.613], [1.922, 13.454, 7.677], [-1.773, 7.831, 8.809], [-2.081, 11.393, 8.827], [-1.95, 3.644, 8.807], [5.8, 7.889, 8.832], [1.979, 7.756, 8.901], [1.852, 3.773, 8.902], [-5.699, 7.89, 8.999], [1.855, 11.327, 9.026], [-3.636, 8.579, 10.113], [-0.228, 10.638, 10.141], [-3.682, 5.668, 10.187], [-0.145, 13.559, 10.194], [3.832, 10.464, 10.228], [0.046, 1.077, 10.227], [0.078, 8.253, 10.254], [-3.945, 10.953, 10.254], [-0.095, 3.514, 10.268], [3.919, 8.053, 10.273], [5.811, 9.577, 12.497], [1.344, 10.852, 12.603], [-5.098, 8.282, 12.652], [-0.298, 6.408, 12.714], [4.265, 4.976, 12.75], [-1.865, 9.551, 13.261], [2.778, 7.902, 13.318], [1.189, 3.509, 13.373], [-3.384, 5.066, 13.37], [-0.357, 14.073, 13.388], [-2.658, 7.319, 15.209], [3.529, 10.281, 15.197], [-1.083, 11.796, 15.21], [0.4, 1.142, 15.242], [1.967, 5.707, 15.379], [1.968, 13.396, 15.94], [-1.166, 4.173, 15.967], [5.088, 7.249, 15.965], [0.402, 8.788, 16.001], [-4.152, 10.316, 16.016], [1.183, 3.403, 18.169], [2.759, 8.023, 18.174], [-1.87, 9.552, 18.24], [-3.441, 4.936, 18.198], [-0.316, 14.167, 18.192], [-4.968, 7.998, 18.223], [4.284, 4.954, 18.227], [-0.348, 6.469, 18.223], [5.81, 9.559, 18.221], [1.211, 11.106, 18.219], [0.425, 1.092, 20.454], [1.973, 5.712, 20.447], [-2.648, 7.256, 20.462], [3.512, 10.332, 20.459], [-1.106, 11.856, 20.462], [-4.21, 10.326, 20.554], [5.051, 7.247, 20.556], [0.454, 8.776, 20.554], [-1.108, 4.171, 20.556], [1.967, 13.4, 20.573], [4.273, 4.938, 22.87], [5.809, 9.564, 22.876], [1.192, 11.092, 22.879], [-0.345, 6.481, 22.878], [-4.963, 8.023, 22.882], [1.203, 3.412, 22.888], [2.747, 8.017, 22.877], [-1.869, 9.548, 22.863], [-3.412, 4.944, 22.88], [-0.332, 14.175, 22.878], [-4.156, 10.32, 25.197], [5.052, 7.244, 25.186], [0.435, 8.783, 25.2], [-1.122, 4.174, 25.204], [1.971, 13.396, 25.202], [1.975, 5.705, 25.297], [3.507, 10.322, 25.306], [-1.1, 11.869, 25.306], [-2.645, 7.248, 25.313], [0.434, 1.102, 25.295], [4.28, 4.954, 27.537], [5.799, 9.542, 27.535], [1.191, 11.095, 27.538], [-0.335, 6.489, 27.531], [-4.972, 8.008, 27.526], [1.215, 3.4, 27.515], [2.77, 8.015, 27.56], [-1.852, 9.559, 27.581], [-3.42, 4.936, 27.586], [-0.351, 14.172, 27.559]]}, "structure_relaxed_in_r2scan": {"lattice_angstrom": [[7.693, 7.693, 0.0], [-7.693, 7.693, 0.0], [-4.571, 3.402, 46.011]], "species": ["La", "La", "La", "La", "La", "Sn", "Sn", "Sn", "Sn", "Sn", "Sn", "Sn", "Sn", "Sn", "Sn", "La", "La", "La", "La", "La", "Si", "Si", "Si", "Si", "Si", "Si", "Si", "Si", "La", "La", "Si", "Si", "Si", "Si", "Si", "Si", "Si", "Si", "Si", "Si", "Si", "Si", "Si", "Si", "Si", "Si", "Si", "Si", "Si", "Si", "Si", "Si", "Si", "Si", "Si", "Si", "Si", "Si", "Si", "Si", "Si", "Si", "Si", "Si", "Si", "Si", "Si", "Si", "Si", "Si", "Si", "Si", "Si", "Si", "Si", "Si", "Si", "Si", "Si", "Si", "Si", "Si", "Si", "Si", "Si", "Si", "Si", "Si", "Si", "Si", "Si", "Si", "Si", "Si", "Si", "Si", "Si", "Si", "Si", "Si", "Si", "Si", "Si", "Si", "Si", "Si", "Si", "Si", "Si", "Si", "Si", "Si", "Si", "Si", "Si", "Si", "Si", "Si", "Si", "Si", "Si", "Si", "Si", "Si", "Si", "Si", "Si", "Si", "Si", "Si", "Si", "Si", "Si", "Si", "Si", "Si", "Si", "Si", "Si", "Si", "Si", "Si", "Si", "Si", "La", "La", "Si", "Si", "Si", "Si", "Si", "Si", "La", "La", "La", "La", "La", "Sn", "Sn", "Sn", "Sn", "Sn", "Sn", "Sn", "Sn", "Sn", "Sn", "La", "La", "La", "La", "La", "Sn", "Sn", "Sn", "Sn", "Sn", "Sn", "Sn", "Sn", "Sn", "Sn", "Sn", "Sn", "Sn", "Sn", "Sn", "La", "La", "La", "La", "La", "Sn", "Sn", "Sn", "Sn", "Sn", "Sn", "Sn", "Sn", "Sn", "Sn", "La", "La", "La", "La", "La", "Sn", "Sn", "Sn", "Sn", "Sn", "Sn", "Sn", "Sn", "Sn", "Sn", "Sn", "Sn", "Sn", "Sn", "Sn"], "cartesian_positions_angstrom": [[0.369, 6.924, -16.007], [1.938, 11.538, -15.988], [-1.178, 2.291, -15.982], [5.047, 5.394, -15.978], [-4.188, 8.451, -16.004], [1.936, 3.843, -15.41], [3.484, 8.427, -15.402], [-2.694, 5.456, -15.231], [-1.129, 9.921, -15.235], [0.389, 14.645, -15.407], [4.288, 10.903, -13.412], [2.708, 6.109, -13.38], [-0.41, 12.163, -13.412], [-1.91, 7.689, -13.268], [1.168, 1.585, -13.382], [-0.317, 4.539, -12.73], [1.382, 9.126, -12.615], [-3.506, 10.84, -12.734], [-5.206, 6.258, -12.623], [5.781, 7.692, -12.535], [-3.894, 9.079, -10.229], [3.931, 6.119, -10.246], [-0.074, 1.572, -10.248], [3.878, 8.542, -10.214], [-0.019, 14.535, -10.213], [0.056, 6.305, -10.227], [-0.188, 8.692, -10.126], [-3.65, 6.692, -10.125], [-3.679, 3.766, -10.228], [-0.154, 11.619, -10.227], [-5.712, 5.939, -9.036], [1.876, 9.447, -9.038], [5.762, 9.435, -8.796], [-5.81, 9.548, -8.897], [1.974, 5.838, -8.896], [-2.031, 9.466, -8.796], [-1.806, 5.919, -8.794], [5.787, 5.95, -8.796], [1.927, 11.54, -7.633], [-1.93, 3.837, -7.537], [1.926, 3.846, -7.607], [-1.909, 11.548, -7.538], [-5.776, 7.697, -7.454], [1.936, 7.689, -7.455], [5.773, 7.693, -7.289], [-1.92, 7.693, -7.298], [0.04, -0.005, -6.064], [0.024, 3.845, -6.176], [3.831, 11.547, -6.174], [-3.882, 7.689, -6.07], [-3.864, 11.54, -6.176], [3.812, 7.698, -6.064], [0.042, 7.697, -6.07], [0.023, 11.531, -6.174], [0.0, 1.923, -4.76], [0.0, 5.77, -4.76], [-3.846, 5.77, -4.76], [-3.846, 9.616, -4.76], [3.846, 5.77, -4.76], [3.846, 9.616, -4.76], [0.0, 9.616, -4.76], [0.0, 13.462, -4.76], [-5.77, 5.77, -3.4], [1.923, 1.923, -3.4], [-1.923, 1.923, -3.4], [-1.923, 5.77, -3.4], [-1.923, 9.616, -3.4], [5.77, 5.77, -3.4], [1.923, 5.77, -3.4], [1.923, 9.616, -3.4], [-5.77, 7.693, -2.04], [1.923, 3.846, -2.04], [-1.923, 3.846, -2.04], [-1.923, 7.693, -2.04], [-1.923, 11.539, -2.04], [5.77, 7.693, -2.04], [1.923, 7.693, -2.04], [1.923, 11.539, -2.04], [3.846, 11.539, -0.68], [-3.846, 7.693, -0.68], [0.0, 0.0, -0.68], [0.0, 3.846, -0.68], [0.0, 7.693, -0.68], [0.0, 11.539, -0.68], [3.846, 3.846, -0.68], [3.846, 7.693, -0.68], [-3.846, 5.77, 0.68], [-3.846, 9.616, 0.68], [0.0, 1.923, 0.68], [0.0, 5.77, 0.68], [0.0, 9.616, 0.68], [0.0, 13.462, 0.68], [3.846, 5.77, 0.68], [3.846, 9.616, 0.68], [-1.923, 1.923, 2.04], [-1.923, 5.77, 2.04], [1.923, 13.462, 2.04], [-5.77, 9.616, 2.04], [1.923, 5.77, 2.04], [1.923, 9.616, 2.04], [-1.923, 9.616, 2.04], [5.77, 5.77, 2.04], [-1.923, 3.846, 3.4], [-1.923, 7.693, 3.4], [-5.77, 7.693, 3.4], [1.923, 3.846, 3.4], [1.923, 7.693, 3.4], [1.923, 11.539, 3.4], [-1.923, 11.539, 3.4], [5.77, 7.693, 3.4], [0.0, 0.0, 4.76], [0.0, 3.846, 4.76], [-3.846, 3.846, 4.76], [-3.846, 7.693, 4.76], [3.846, 3.846, 4.76], [3.846, 7.693, 4.76], [0.0, 7.693, 4.76], [0.0, 11.539, 4.76], [0.035, 1.916, 6.063], [0.027, 5.768, 6.17], [-3.862, 5.778, 6.169], [-3.882, 9.612, 6.065], [3.829, 5.771, 6.174], [3.811, 9.621, 6.064], [0.042, 9.62, 6.066], [0.019, 13.456, 6.171], [5.769, 9.607, 7.293], [-1.919, 9.616, 7.289], [1.915, 1.928, 7.441], [1.934, 9.613, 7.448], [-1.925, 5.759, 7.524], [5.78, 5.782, 7.537], [1.927, 5.767, 7.6], [1.926, 13.46, 7.618], [-1.8, 7.84, 8.778], [-2.034, 11.39, 8.783], [-1.924, 3.668, 8.782], [5.789, 7.871, 8.813], [1.962, 7.759, 8.88], [1.879, 3.775, 8.883], [-5.705, 7.86, 9.012], [1.876, 11.369, 9.029], [-3.644, 8.609, 10.1], [-0.196, 10.61, 10.112], [-3.679, 5.689, 10.192], [-0.13, 13.533, 10.195], [3.884, 10.476, 10.196], [0.002, 1.07, 10.202], [0.054, 8.226, 10.218], [-3.9, 10.986, 10.204], [-0.071, 3.499, 10.234], [3.903, 8.069, 10.234], [5.813, 9.594, 12.498], [1.418, 11.008, 12.56], [-5.188, 8.134, 12.59], [-0.276, 6.391, 12.671], [4.238, 4.994, 12.707], [-1.874, 9.546, 13.205], [2.76, 7.959, 13.243], [1.201, 3.445, 13.333], [-3.375, 5.094, 13.356], [-0.386, 14.053, 13.364], [-2.646, 7.325, 15.186], [3.522, 10.298, 15.322], [-1.084, 11.79, 15.177], [0.418, 1.124, 15.365], [1.969, 5.698, 15.343], [1.968, 13.402, 15.9], [-1.144, 4.158, 15.893], [5.073, 7.268, 15.885], [0.414, 8.792, 15.901], [-4.152, 10.314, 15.923], [1.226, 3.444, 18.154], [2.734, 8.015, 18.149], [-1.855, 9.564, 18.2], [-3.435, 4.927, 18.169], [-0.317, 14.175, 18.176], [-4.968, 8.017, 18.201], [4.283, 4.952, 18.186], [-0.357, 6.488, 18.187], [5.786, 9.559, 18.193], [1.213, 11.089, 18.19], [0.441, 1.086, 20.498], [1.972, 5.715, 20.48], [-2.647, 7.256, 20.474], [3.512, 10.325, 20.495], [-1.093, 11.858, 20.484], [-4.18, 10.334, 20.579], [5.059, 7.244, 20.565], [0.456, 8.781, 20.588], [-1.106, 4.167, 20.555], [1.977, 13.392, 20.583], [4.276, 4.941, 22.949], [5.791, 9.569, 22.938], [1.188, 11.097, 22.954], [-0.358, 6.483, 22.946], [-4.988, 8.028, 22.942], [1.209, 3.42, 22.945], [2.758, 8.025, 22.946], [-1.861, 9.545, 22.946], [-3.413, 4.937, 22.945], [-0.325, 14.175, 22.945], [-4.162, 10.309, 25.31], [5.061, 7.248, 25.311], [0.453, 8.784, 25.337], [-1.106, 4.167, 25.312], [1.982, 13.396, 25.334], [1.984, 5.7, 25.42], [3.519, 10.32, 25.397], [-1.102, 11.869, 25.394], [-2.633, 7.242, 25.415], [0.433, 1.098, 25.4], [4.266, 4.947, 27.706], [5.78, 9.564, 27.711], [1.194, 11.097, 27.712], [-0.344, 6.485, 27.711], [-4.989, 8.022, 27.712], [1.213, 3.394, 27.704], [2.774, 8.032, 27.737], [-1.877, 9.533, 27.751], [-3.394, 4.945, 27.763], [-0.346, 14.177, 27.729]]}}], "notes_on_the_results": {"notes": ["the search could add or remove atoms at the chemical potentials given, as if from a reservoir, and the interface energy includes what that gained; had the two crystals been their only source, with pure elements left over, the same cells would give 1.49 J/m², or less if those elements reacted in turn"]}, "run_times": ["structure search with the learned potential PET-MAD (222 atoms): 1,608 s on 16 vCPUs (AMD EPYC).", "r²SCAN relaxation in our DFT code (222 atoms): 252 s on 60 vCPUs (AMD EPYC).", "r²SCAN single point in our DFT code (222 atoms): 1,418 s on 60 vCPUs (AMD EPYC)."]}